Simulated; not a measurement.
{"material": "amorphous Zn₅₂In₄₈ oxide", "family": "amorphous oxide semiconductors", "design": {"base": "In", "second": "Zn", "second_percent": 52, "third": null, "third_percent": 0, "fourth": null, "fourth_percent": 0}, "nominal_atomic_percent": {"In": 21.43, "O": 55.36, "Zn": 23.21}, "method": "One cell of this glass, which learned potentials quenched from the melt and DFT then relaxed. One cell's values scatter about the glass's. Springs kept the hot anions from pairing. So fast a quench leaves more disorder than a real glass has, and the composition may really crystallise or unmix. VASP then calculated the cells in r²SCAN+rVV10 at one k-point, without spin. A cell counts as relaxed if no force is over 0.15 eV/Å. A learned potential proposes how the ions follow a strain or a field, and directions in which it slides are pinned. That can leave one cell's modulus a fifth too high. The moduli are Voigt's averages, an upper bound. Neighbours are counted within 1.32 times the cation's usual distance to its three nearest anions, and their means are over the cations. The mean bond length averages each kind of bond's median. The formation energy is from the elements' crystals and molecules, whose runs had their own cutoff and k-meshes, with no correction. The electrons' responses are plain r²SCAN's. The spectrum is of independent electrons on a finer mesh, with the empty bands raised by HSE06's shift. Tauc's line is fitted where α is 30,000 to 200,000 per cm, and no gap is given where it ends well below the cells' lowest transitions. The index is at 633 nm, from ε∞ in a finite field, with that spectrum's dispersion.", "check_against_measurements": {"summary": "Against measurements on dense films and bulk glasses of oxides and oxynitrides, this method's mean error, and its root-mean-square error in a change, were: density 1% low and 5% (45 cases); Young's modulus 18% low and 21% (29 cases); index 1% high and 3% (34 cases); dielectric constant κ 3% low and 37% (76 cases); Tauc gap 13% low and 23% (31 cases, and 1 with no value). Over amorphous materials of all sorts, they were 1% high and 2% for 50 bond lengths, and 1% high and 13% for 53 coordination numbers. No formation energy or thermal conductivity was compared.", "properties": {"density": {"bar": "met", "least_change_taken_as_resolved": "12%"}, "Young's modulus": {"bar": "missed, with an error in a change of 21% (23% among films), against a bar of 11% and 64% for predicting no change", "least_change_taken_as_resolved": "26%"}, "refractive index": {"bar": "missed, with an error in a change of 4.1% among films, against a bar of 3.5% and 19% for predicting no change", "least_change_taken_as_resolved": "7%"}, "dielectric constant κ": {"bar": "missed, with an error in a change of 37% (45% among films), against a bar of 15% and 90% for predicting no change", "least_change_taken_as_resolved": "57%"}, "mean bond length": {"bar": "missed, with an error in a change of 2.7% among films, against a bar of 2% and 22% for predicting no change", "least_change_taken_as_resolved": "4%"}, "mean coordination number": {"bar": "missed, with an error in a change of 13% (15% among films), against a bar of 10% and 69% for predicting no change", "least_change_taken_as_resolved": "17%"}}}, "atoms_in_the_cell": {"In": 22, "O": 57, "Zn": 24}, "density_g_per_cm3": 6.518, "youngs_modulus_gpa": 105.104, "mean_coordination": 4.978, "mean_bond_length_angstrom": 2.093, "formation_energy_ev_per_atom": -1.653, "bulk_modulus_gpa": 116.623, "shear_modulus_gpa": 38.933, "failures": [], "structure_from_the_learned_potential": {"cubic_cell_side_angstrom": 10.868, "positions_angstrom": {"In": [[3.341, 9.714, 10.043], [9.531, 3.431, 10.691], [5.868, 9.08, 7.97], [0.493, 0.726, 10.341], [0.325, 9.0, 7.942], [5.426, 7.315, 0.346], [7.617, 9.717, 2.287], [6.642, 2.124, 2.087], [9.832, 2.905, 7.464], [7.03, 1.022, 10.085], [0.109, 5.953, 2.123], [3.884, 2.039, 0.488], [10.534, 10.615, 5.169], [5.901, 4.204, 10.264], [8.612, 7.034, 3.619], [6.492, 6.874, 5.706], [5.541, 4.847, 3.182], [3.827, 1.521, 8.0], [1.447, 2.63, 2.505], [3.057, 7.952, 2.691], [8.913, 4.035, 4.259], [4.326, 4.43, 7.077]], "O": [[2.658, 0.852, 9.982], [7.31, 7.468, 7.555], [4.939, 8.385, 6.172], [2.962, 0.929, 5.548], [10.832, 6.982, 7.394], [10.835, 4.132, 3.2], [1.78, 6.825, 1.256], [4.691, 8.162, 9.427], [5.581, 0.73, 0.809], [8.493, 0.049, 0.717], [6.168, 4.555, 8.097], [9.476, 9.366, 6.519], [4.02, 9.023, 1.086], [8.376, 5.984, 5.502], [7.024, 5.98, 10.448], [8.375, 2.17, 3.288], [10.203, 10.496, 8.994], [9.146, 4.604, 8.719], [8.262, 2.978, 5.918], [1.376, 9.139, 3.372], [4.485, 6.355, 2.131], [3.159, 1.193, 2.321], [6.861, 0.006, 6.121], [9.922, 5.332, 0.456], [0.874, 9.869, 0.608], [7.641, 5.217, 2.996], [3.088, 6.094, 7.21], [6.352, 0.161, 3.277], [1.928, 8.406, 9.227], [3.996, 9.565, 3.942], [0.605, 1.097, 3.771], [2.393, 6.624, 4.315], [2.755, 3.273, 7.985], [2.476, 3.405, 4.275], [0.415, 4.07, 6.22], [9.852, 7.83, 9.989], [8.102, 1.752, 8.332], [0.087, 2.608, 9.34], [5.042, 5.494, 5.206], [9.418, 10.169, 3.363], [10.791, 1.28, 6.529], [4.236, 5.627, 10.261], [5.193, 3.633, 1.361], [10.726, 2.016, 1.085], [5.768, 2.837, 3.911], [1.395, 9.349, 6.126], [10.631, 6.592, 4.184], [2.331, 3.553, 0.702], [7.162, 8.282, 0.931], [9.656, 7.69, 1.927], [7.576, 2.867, 0.206], [6.997, 8.231, 4.089], [4.083, 10.359, 7.955], [7.307, 10.066, 9.059], [5.174, 2.269, 9.552], [1.392, 5.544, 9.331], [5.056, 2.525, 6.55]], "Zn": [[1.21, 5.42, 7.338], [3.666, 7.014, 5.623], [10.384, 6.044, 9.288], [9.711, 1.066, 2.424], [1.374, 2.257, 5.648], [9.148, 7.391, 6.634], [6.843, 2.847, 7.32], [1.248, 4.962, 4.622], [7.169, 1.514, 4.903], [10.77, 9.356, 2.164], [8.884, 9.528, 10.198], [5.868, 9.775, 4.824], [0.956, 7.905, 4.89], [7.606, 5.814, 8.549], [0.811, 8.026, 10.81], [3.093, 6.74, 9.078], [2.332, 10.865, 3.713], [4.627, 10.55, 2.245], [3.131, 5.321, 0.935], [3.293, 9.932, 6.129], [4.111, 2.28, 4.704], [8.543, 6.883, 0.423], [1.738, 3.678, 9.612], [8.396, 10.801, 7.464]]}}, "structure_relaxed_by_dft": {"cubic_cell_side_angstrom": 10.845, "positions_angstrom": {"In": [[3.355, 9.699, 10.0], [9.503, 3.418, 10.663], [5.885, 9.114, 7.92], [0.492, 0.731, 10.303], [0.313, 8.965, 7.933], [5.418, 7.311, 0.329], [7.601, 9.696, 2.301], [6.636, 2.126, 2.092], [9.803, 2.903, 7.447], [7.008, 1.027, 10.069], [0.117, 5.941, 2.117], [3.871, 2.033, 0.489], [10.513, 10.589, 5.158], [5.884, 4.202, 10.235], [8.581, 7.011, 3.599], [6.471, 6.852, 5.718], [5.524, 4.84, 3.17], [3.81, 1.526, 7.965], [1.434, 2.626, 2.499], [3.054, 7.938, 2.682], [8.896, 4.015, 4.252], [4.316, 4.424, 7.036]], "O": [[2.65, 0.858, 9.952], [7.312, 7.477, 7.538], [4.918, 8.359, 6.163], [2.947, 0.931, 5.548], [10.83, 6.957, 7.355], [10.812, 4.118, 3.183], [1.782, 6.817, 1.251], [4.714, 8.158, 9.379], [5.566, 0.725, 0.812], [8.479, 0.067, 0.742], [6.144, 4.566, 8.073], [9.459, 9.331, 6.494], [4.01, 9.006, 1.07], [8.342, 5.946, 5.48], [7.014, 5.968, 10.43], [8.37, 2.157, 3.285], [10.166, 10.474, 8.971], [9.119, 4.593, 8.692], [8.237, 2.954, 5.908], [1.371, 9.109, 3.371], [4.484, 6.359, 2.127], [3.148, 1.193, 2.326], [6.82, 10.808, 6.172], [9.912, 5.316, 0.452], [0.859, 9.859, 0.599], [7.628, 5.195, 2.964], [3.073, 6.079, 7.18], [6.345, 0.171, 3.297], [1.932, 8.402, 9.201], [3.982, 9.538, 3.936], [0.6, 1.105, 3.774], [2.375, 6.608, 4.288], [2.74, 3.281, 7.951], [2.485, 3.406, 4.255], [0.398, 4.048, 6.196], [9.841, 7.815, 9.953], [8.092, 1.761, 8.339], [0.087, 2.608, 9.308], [5.026, 5.483, 5.186], [9.397, 10.128, 3.371], [10.749, 1.264, 6.53], [4.231, 5.622, 10.233], [5.164, 3.627, 1.353], [10.713, 2.014, 1.072], [5.767, 2.839, 3.904], [1.39, 9.331, 6.12], [10.593, 6.57, 4.177], [2.32, 3.544, 0.708], [7.15, 8.271, 0.936], [9.64, 7.671, 1.916], [7.549, 2.869, 0.214], [6.973, 8.209, 4.081], [4.077, 10.347, 7.939], [7.3, 10.05, 9.073], [5.156, 2.264, 9.527], [1.393, 5.545, 9.318], [5.048, 2.515, 6.526]], "Zn": [[1.208, 5.389, 7.324], [3.643, 7.004, 5.6], [10.359, 6.024, 9.272], [9.681, 1.047, 2.393], [1.366, 2.252, 5.644], [9.14, 7.352, 6.6], [6.825, 2.845, 7.314], [1.248, 4.952, 4.612], [7.157, 1.479, 4.917], [10.749, 9.334, 2.158], [8.864, 9.497, 10.207], [5.844, 9.744, 4.824], [0.94, 7.878, 4.901], [7.593, 5.822, 8.529], [0.821, 8.008, 10.787], [3.098, 6.736, 9.045], [2.318, 10.834, 3.716], [4.617, 10.531, 2.249], [3.129, 5.309, 0.933], [3.285, 9.899, 6.117], [4.104, 2.267, 4.676], [8.525, 6.857, 0.429], [1.736, 3.678, 9.598], [8.44, 10.78, 7.492]]}}, "run_times": ["melt and quench on the learned potential PET-MAD-S 1.6 (with VASP's single points, to correct its pressure), 6 runs (101 to 103 atoms): 2,775 to 4,284 s each on 16 vCPUs (AMD EPYC).", "r²SCAN+rVV10 relaxation in VASP, 6 runs (101 to 103 atoms): 760 to 20,284 s each on 16 vCPUs (AMD EPYC, Intel Xeon).", "r²SCAN response to a field in VASP, 4 runs (101 to 103 atoms): 2,817 to 4,808 s each on 16 vCPUs (AMD EPYC).", "r²SCAN+rVV10 force constants in VASP, 4 runs (101 to 103 atoms): 1,529 to 3,035 s each on 16 vCPUs (AMD EPYC, Intel Xeon).", "r²SCAN+rVV10 elastic constants in VASP, 6 runs (101 to 103 atoms): 2,856 to 5,573 s each on 16 vCPUs (AMD EPYC, Intel Xeon).", "HSE06 levels in VASP, 4 runs (101 to 103 atoms): 376 to 647 s each on 16 vCPUs (AMD EPYC).", "r²SCAN optical spectrum in VASP, 4 runs (101 to 103 atoms): 1,521 to 2,679 s each on 16 vCPUs (AMD EPYC, Intel Xeon)."]}